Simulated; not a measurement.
{"formula": "La5MgIr3O16", "space_group": "P-1", "property": "band gap and magnetic moments under pressure", "method": {"name": "r²SCAN, from cells of slightly less and more volume with the shape and atoms relaxed, at 0 K", "program": "dft", "known_error": "In our tests of r²SCAN on nine mostly stiff crystals without moments, the gap's dE/d ln V was on average 1.0 eV from the measured one and its dE/dP 7 meV per GPa, though a soft crystal's error per GPa can be many times that, and those tests say nothing of a magnet's slopes."}, "notes": ["Spin–orbit coupling is left out. With Ir it can narrow the gap or close it, and change its slope.", "The remaining notes are on the crystal's structure and ground state.", "r²SCAN can choose the wrong magnetic order, or give one to a crystal that really has none."], "caution": "Some of these results are doubtful; see the notes after them.", "structure": {"cell": {"a": 5.665, "b": 5.68, "c": 9.987, "alpha": 93.99, "beta": 93.48, "gamma": 91.37}, "sites": [["La", "1a", 0, 0, 0], ["La", "2i", 0.0317, 0.5101, 0.7026], ["La", "2i", 0.4849, 0.9733, 0.2997], ["Mg", "1h", 0.5, 0.5, 0.5], ["Ir", "1b", 0, 0, 0.5], ["Ir", "2i", 0.4476, 0.4474, 0.1117], ["O", "2i", 0.071, 0.0726, 0.6866], ["O", "2i", 0.1961, 0.289, 0.4678], ["O", "2i", 0.2077, 0.6933, 0.1338], ["O", "2i", 0.2287, 0.2236, 0.178], ["O", "2i", 0.2915, 0.8017, 0.4986], ["O", "2i", 0.2988, 0.7842, 0.8652], ["O", "2i", 0.3187, 0.3112, 0.932], ["O", "2i", 0.4641, 0.461, 0.699]], "relaxed_in": "r²SCAN", "starting_structure": "a guess, made by putting other elements into another crystal's structure, and relaxing or resizing it with learned potentials"}, "values": {"gap_slope_with_pressure_meV_per_GPa": -4.6, "gap_slope_with_log_volume_eV": 0.69, "least_direct_gap_slope_with_log_volume_eV": -0.29, "log_moment_slope_with_log_volume": 0.29, "hydrostatic_bulk_modulus_GPa": 151}, "ground_state": {"method": "r²SCAN", "program": "dft", "energy_above_hull_meV_per_atom": 0, "band_gap_eV": 0.23, "magnetic_order": "antiferromagnetic"}, "notes_on_the_results": {"notes": ["With 1% less and more volume (steps of 0.01 in ln V), and the shape and atoms relaxed, in the same magnetic order, the pressure changes by +1.55 and −1.47 GPa, which is a bulk modulus of 151 GPa. Each 1% of volume changes a by 0.31%, b by 0.30% and c by 0.39%, and the angles too.", "The r²SCAN gap changes by −8 meV when squeezed and by +6 meV when stretched, so dE/d ln V is 0.69 eV and dE/dP is −4.6 meV per GPa.", "The least direct gap changes by +3 meV when squeezed and by −3 meV when stretched, so its dE/d ln V is −0.29 eV and its dE/dP is 1.9 meV per GPa.", "The integral of the spin density's size, which is 0.16 μB per atom, changes by −0.29% when squeezed and by +0.29% when stretched, so d ln m/d ln V is 0.29.", "A slope of under 1 eV in the volume is within the method's error, so even its sign is unsure.", "The remaining notes are on the crystal's structure and ground state.", "Without a U, the gap in r²SCAN of a compound with moments on an open d shell can be several times too narrow.", "The ground state leaves out spin–orbit coupling, which is strong on Ir, and can change or remove the moments, and with them the order and any gap.", "By the formula's charges, its Ir has four 5d electrons, and in an octahedron spin–orbit coupling usually leaves such an ion with no moment (J = 0). So the real crystal may well have no moments on Ir, and no order of them. In our tests K₂OsBr₆ and Ba₂YIrO₆ kept their moments even with the coupling, though both are really non-magnetic (Warzanowski et al., doi:10.1103/PhysRevB.108.125120, 2023; and Hammerath et al., arXiv:1707.06027, 2017).", "A further run with spin–orbit coupling ended with markedly other moments than the ground state's, which may or may not be the coupling's doing."]}, "run_times": {"this_property": ["r²SCAN relaxation in a fixed cell, 9 runs (50 atoms, 72 k-points, spin-polarised): from 66 s (1 step) to 3.2 min (6 steps) on 16 vCPUs (AMD EPYC), summing to 21 min.", "r²SCAN single point with band energies, 3 runs (50 atoms, 72 k-points, bands at 130 k-points, spin-polarised): 4.0 to 5.1 min each on 16 vCPUs (AMD EPYC), summing to 13 min.", "Together these used 9.2 vCPU-hours."]}}